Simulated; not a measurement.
{"formula": "Zn2GeSiAs4", "space_group": "I-42m", "property": "Seebeck coefficient against doping and temperature", "of": {"carriers": "holes"}, "method": {"name": "Boltzmann equation at a constant relaxation time, on r²SCAN's bands with spin–orbit coupling", "program": "The DFT code and BoltzTraP2 26.3.1", "known_error": "In our tests on six undoped semimetals at 300 K, it had the wrong sign in four, and missed the measured coefficients by 9 to 177 μV/K. In later tests with the DFT code on ScAs and WSi₂, whose bands overlap by over 1 eV, it had the right signs, and missed their small coefficients by up to 7 μV/K. In our tests on 18 doped crystals with gaps under 1 eV in r²SCAN, it missed 76 measured coefficients by 24 μV/K in the median, and nine in ten by under 100."}, "notes": ["BoltzTraP2 interpolated the bands from 297 k-points that symmetry leaves distinct, and misses further points near the edges by about 1 meV.", "Each mass is that of one parabolic band with as many holes and the same conductivity or Seebeck coefficient. Those are of the holes alone, and count the undoped crystal's own among them.", "The values without an axis are for grains of all orientations side by side.", "While one sign of carrier conducts, the coefficient depends on how the relaxation time changes with energy, and not on its length. The second set of values has scattering in proportion to the density of states, which in doped crystals missed measurements by more, nearly always falling short, and sometimes had the wrong sign. Among undoped semimetals it had the measured sign in CoSi, NbP, NbAs, TaAs and ScAs, but on r²SCAN's bands not in Fe₂VAl.", "Doping only moves the Fermi level in the static crystal's bands, which is crude at 10²¹ per cm³. Phonon drag and polarons are left out, and whether the crystal can be so doped or so heated isn't calculated."], "caution": "Some of these results are doubtful; see the notes after them.", "values": {"net_doping_per_cm3": [1e+18, 1e+19, 1e+20, 1e+21], "seebeck_coefficient_microvolt_per_K": {"300 K": [-30, 104, 104, 38], "600 K": [-33, 17, 160, 77], "900 K": [-29, -6, 150, 112]}, "seebeck_coefficient_with_scattering_by_density_of_states_microvolt_per_K": {"300 K": [-84, -49, 49, 9], "600 K": [-92, -88, 21, 18], "900 K": [-86, -85, -40, 30]}, "seebeck_coefficient_by_axis_microvolt_per_K": {"a": {"300 K": [-32, 100, 103, 38], "600 K": [-39, 11, 158, 79], "900 K": [-39, -16, 144, 115]}, "c": {"300 K": [-24, 117, 104, 37], "600 K": [-14, 37, 166, 74], "900 K": [1, 24, 164, 106]}}, "conductivity_over_relaxation_time_1e18_per_ohm_m_s": {"300 K": [1.0, 1.1, 7.0, 58], "600 K": [3.2, 3.1, 7.1, 57], "900 K": [6.3, 6.2, 8.3, 55]}, "conductivity_over_relaxation_time_by_axis_1e18_per_ohm_m_s": {"a": {"300 K": [1.1, 1.3, 7.6, 61], "600 K": [3.5, 3.4, 7.7, 61], "900 K": [7.2, 7.0, 9.1, 59]}, "c": {"300 K": [0.75, 0.88, 5.7, 51], "600 K": [2.4, 2.4, 5.8, 49], "900 K": [4.7, 4.7, 6.8, 47]}}, "undoped_seebeck_coefficient_microvolt_per_K": {"300 K": -46, "600 K": -38, "900 K": -32}, "undoped_seebeck_coefficient_with_scattering_by_density_of_states_microvolt_per_K": {"300 K": -86, "600 K": -93, "900 K": -86}, "undoped_seebeck_coefficient_by_axis_microvolt_per_K": {"a": {"300 K": -47, "600 K": -44, "900 K": -41}, "c": {"300 K": -40, "600 K": -20, "900 K": -2}}, "undoped_conductivity_over_relaxation_time_1e18_per_ohm_m_s": {"300 K": 1.0, "600 K": 3.2, "900 K": 6.4}, "undoped_conductivity_over_relaxation_time_by_axis_1e18_per_ohm_m_s": {"a": {"300 K": 1.2, "600 K": 3.6, "900 K": 7.2}, "c": {"300 K": 0.78, "600 K": 2.4, "900 K": 4.7}}, "undoped_carriers_of_each_sign_per_cm3": {"300 K": 4.1e+18, "600 K": 1.4e+19, "900 K": 3.2e+19}, "fermi_level_below_the_valence_band_top_eV": {"300 K": [0.02, 0.05, 0.15, 0.41], "600 K": [-0.01, 0.01, 0.12, 0.4], "900 K": [-0.03, -0.02, 0.08, 0.37]}, "conductivity_mass_in_electron_masses": {"300 K": [0.35, 0.37, 0.41, 0.49], "600 K": [0.4, 0.41, 0.42, 0.5], "900 K": [0.43, 0.44, 0.44, 0.51]}, "seebeck_mass_in_electron_masses": {"300 K": [0.49, 0.58, 0.81, 1.3], "600 K": [0.78, 0.79, 0.89, 1.3], "900 K": [0.95, 0.96, 1.0, 1.4]}, "highest_power_factor_over_relaxation_time_1e10_W_per_m_K2_s": {"300 K": 8.3, "600 K": 34, "900 K": 70}, "doping_at_that_power_factor_per_cm3": {"300 K": 1e+21, "600 K": 1e+21, "900 K": 1e+21}, "seebeck_coefficient_at_that_power_factor_microvolt_per_K": {"300 K": 38, "600 K": 77, "900 K": 112}, "with_a_coefficient_of_at_least_100_microvolt_per_K": {"highest_power_factor_over_relaxation_time_1e10_W_per_m_K2_s": {"300 K": 7.5, "600 K": 29}, "doping_at_that_power_factor_per_cm3": {"300 K": 1e+20, "600 K": 5e+20}, "seebeck_coefficient_at_that_power_factor_microvolt_per_K": {"300 K": 100, "600 K": 101}}, "overlap_of_these_bands_eV": 0.03}, "structure": {"cell": {"a": 5.563, "c": 11.353}, "sites": [["Zn", "4d", 0, 0.5, 0.25], ["Ge", "2a", 0, 0, 0], ["Si", "2b", 0, 0, 0.5], ["As", "8i", 0.2434, 0.2434, 0.3743]], "relaxed_in": "r²SCAN", "starting_structure": "a calculated one from the Alexandria database"}, "ground_state": {"method": "r²SCAN", "program": "dft", "energy_above_hull_meV_per_atom": 35, "magnetic_order": "none"}, "notes_on_the_results": {"notes": ["The undoped crystal's own electrons and holes change the coefficient by 10 μV/K or more up to 10¹⁹ per cm³ at 300 K, up to 10²⁰ at 600 K and up to 10²⁰ at 900 K, and the second set's often at heavier doping and lower temperature too. Those values, of which some even have their sign reversed, hang on the overlap, and on giving electrons and holes the same relaxation time. r²SCAN can close a real gap. HSE06 gives these bands a gap of 0.35 eV.", "The bands have an overlap of 0.03 eV, against a gap of 0.06 eV without spin–orbit coupling. A narrow gap or an overlap can change much with the method, and these results with it.", "Within 0.3 eV of their top, the valence bands have maxima at Γ (one valley) and at Γ (one valley, 0.12 eV lower).", "The undoped values hang on the overlap, and the coefficient above all on the assumption that electrons and holes have the same relaxation time.", "The highest power factor is sought among the dopings of 10¹⁷ to 10²¹ per cm³ that give the coefficient the carriers' own sign, and leave the Fermi level within 0.5 eV of the overlap. At 300, 600 and 900 K it is still rising at one of those limits. At 300 and 600 K its coefficient is under 100 μV/K in size, so the carriers' own conduction of heat would leave a poor thermoelectric.", "The remaining notes are on the crystal's structure and ground state.", "In r²SCAN, a gap as narrow as this crystal's is often half the real one, or less."]}, "run_times": {"this_property": ["r²SCAN+SOC single point with band energies, 4 runs (8 atoms, 288 k-points): from 19 s (bands at 30 k-points) to 29 s (bands at 90 k-points) on 16 vCPUs (AMD EPYC), summing to 1.7 min.", "BoltzTraP2, band interpolation and Boltzmann transport (8 atoms, 10 bands, 297 irreducible k-points): 10 s on 4 vCPUs (Intel Xeon).", "BoltzTraP2, band interpolation and search for valleys (8 atoms, 10 bands, 297 irreducible k-points): 9 s on 4 vCPUs (Intel Xeon).", "Together these used 28 vCPU-minutes."]}}